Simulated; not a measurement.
{"formula": "KCu4AsS4", "space_group": "P2_1", "property": "point defect", "of": {"defect": "Cu on K's site"}, "method": {"name": "HSE06 supercell at one k-point, with the atoms held where r²SCAN left them after a search in PBEsol, and corrected for its size", "program": "VASP 6.6.1, with our DFT code for the band gap and the permittivities, and pydefect 0.10.1 for the correction"}, "notes": ["Charges from +2 to −2 were calculated, in a supercell of 80 atoms whose images lie 12.1 Å apart. There, at one mean-value k-point, away from Γ, VASP relaxed 16 defect structures with PBEsol, and then, with r²SCAN, the best at each charge that the defect held. A relaxation stops, often at its first step in the second functional, once it is predicted to gain under 4 meV more in the first or 8 meV in the second, and that gain is counted. One that runs out of steps may have up to 50 meV left. The size correction (after Kumagai and Oba) uses a static permittivity of 9.0 to 13.6 by axis.", "Where Cu has a partly filled d or f shell, its levels are less sure, since its structures and spins come from semilocal functionals, and a hybrid too can misplace such a shell.", "The remaining notes are on the crystal's structure and ground state.", "r²SCAN puts Cu's and Ag's filled d levels too high, so such a compound's gap is typically 0.6 to 1.1 eV too narrow, and can close."], "structure": {"cell": {"a": 6.498, "b": 6.388, "c": 9.571, "beta": 102.97}, "sites": [["K", "2a", 0.1749, 0, 0.1363], ["Cu", "2a", 0.1347, 0.4907, 0.3889], ["Cu", "2a", 0.2065, 0.143, 0.5462], ["Cu", "2a", 0.4242, 0.1156, 0.8739], ["Cu", "2a", 0.48, 0.8543, 0.514], ["As", "2a", 0.3014, 0.6392, 0.7474], ["S", "2a", 0.0375, 0.4421, 0.6017], ["S", "2a", 0.1138, 0.9059, 0.8082], ["S", "2a", 0.3438, 0.4379, 0.9481], ["S", "2a", 0.4391, 0.622, 0.341]], "relaxed_in": "r²SCAN", "starting_structure": "a measured one from the Crystallography Open Database"}, "values": {"host_band_gap_eV": 2.25, "stable_charges": [0, -2], "transition_levels": [{"charges": "0/-2", "above_valence_band_eV": 1.8, "below_conduction_band_eV": 0.44}]}, "ground_state": {"method": "r²SCAN", "program": "our DFT code", "energy_above_hull_meV_per_atom": 21, "magnetic_order": "none"}, "notes_on_the_results": {"notes": ["VASP then ran HSE06 on three of the defect's structures and on the perfect cell, with the atoms held. Those are the states that were stable in r²SCAN or might become so, with any other spin that lay lowest in PBEsol but that neither of the two could hold, and the hybrid hasn't tested any other charge. The valence-band top is the perfect cell's highest level, moved by r²SCAN's step from its k-point to the true top, and the gap of 2.2 eV is HSE06's by our DFT code.", "As the Fermi level rises through the gap, the defect's charge goes from 0 to −2. (0/−2) lies 1.80 eV above the valence-band top and 0.44 eV below the conduction-band bottom. It takes more than one electron at once (negative U), and there the charge −1 lies 0.28 eV higher. No positive state was found to be stable in the gap.", "Counting from the valence-band top, the study from r²SCAN's energies, in the same gap, has (0/−2) at 1.71 eV.", "At a charge of 0, it has 2 S at 2.13 Å, 1 Cu at 3.54 Å and 1 As at 3.70 Å, where K had 7 S at 3.13 to 3.63 Å, 2 Cu at 3.36 to 3.60 Å and 2 As at 3.45 to 3.63 Å (of which 1 Cu is now 4.63 Å away, 1 As is now 5.42 Å away and 5 S are now 3.86 to 4.78 Å away), and lies 2.2 Å off the site. At a charge of −2, it has 3 S at 2.37 to 2.88 Å, 1 As at 2.38 Å and 2 Cu at 2.67 Å, where K had 7 S at 3.13 to 3.63 Å, 2 Cu at 3.36 to 3.60 Å and 2 As at 3.45 to 3.63 Å (of which 1 Cu is now 4.95 Å away, 1 As is now 3.99 Å away and 5 S are now 3.77 to 4.73 Å away), and lies 2.0 Å off the site, and one Cu atom has moved 0.9 Å towards the defect's site.", "At a charge of 0 and −2 it has moved so far that it is really an interstitial beside a vacancy. An electron that might trap itself beside it wasn't sought. Only the nearest neighbours are listed, so longer bonds may be left out."], "on_the_method": {"known_error": "This sort of defect wasn't checked systematically, but donors' levels deeper than 0.1 eV were 0.3 eV from measured ones on average, and anion vacancies' 0.5 eV."}}, "run_times": {"this_property": ["Our DFT code, r²SCAN single point (20 atoms, 24 k-points): 24 s on 4 vCPUs (AMD EPYC).", "Our DFT code, HSE06 single point with band energies (20 atoms, 48 k-points, bands at 4 k-points): 4.7 min on 32 vCPUs (AMD EPYC).", "Our DFT code, r²SCAN single point with band energies (20 atoms, 48 k-points, bands at 4 k-points): 16 s on 4 vCPUs (AMD EPYC).", "Our DFT code, r²SCAN DFPT Γ-point phonons, permittivity and Born charges with their ground state (20 atoms, 60 k-points, further k-points of its own for the field's response): 3.3 min on 16 vCPUs (AMD EPYC).", "pydefect, finite-size charge corrections, 18 runs: 2 to 3 s each on 4 vCPUs, summing to 44 s.", "Its runs, timed or not, include those on the perfect crystal, and the semilocal search for the defect's structures."]}}